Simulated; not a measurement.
{"formula": "Ba4RuCuZn2", "space_group": "P-6m2", "property": "electric field gradients and quadrupole couplings", "method": {"name": "r²SCAN+rVV10", "program": "dft", "known_error": "In our tests on 74 crystals, 83 quadrupole couplings of various elements lay typically 10% from the measured ones, and within 25% four times in five, though small ones can be far off."}, "notes": ["The gradients are for atoms at rest. Vzz is the tensor's principal value of largest size. A coupling is the size of eQVzz/h, for the isotope's tabulated quadrupole moment Q (Stone, IAEA, INDC(NDS)-0833, 2021). A site's number counts its element's sites in the structure's order."], "values": {"sites": {"Ba1": {"Vzz_1e21_V_per_m2": -4.57, "asymmetry": 0.0, "isotope": "137Ba", "quadrupole_coupling_size_MHz": 26.1, "highest_NQR_line_MHz": 13.1}, "Ba2": {"Vzz_1e21_V_per_m2": -4.07, "asymmetry": 0.0, "isotope": "137Ba", "quadrupole_coupling_size_MHz": 23.2, "highest_NQR_line_MHz": 11.6}, "Ru": {"Vzz_1e21_V_per_m2": 4.46, "asymmetry": 0.0, "isotope": "101Ru", "quadrupole_coupling_size_MHz": 49.6, "highest_NQR_line_MHz": 14.9}, "Cu": {"Vzz_1e21_V_per_m2": 4.63, "asymmetry": 0.0, "Vzz_axis": "along c", "isotope": "63Cu", "quadrupole_coupling_size_MHz": 24.6, "highest_NQR_line_MHz": 12.3}, "Zn1": {"Vzz_1e21_V_per_m2": 7.58, "asymmetry": 0.0, "isotope": "67Zn", "quadrupole_coupling_size_MHz": 22.4, "highest_NQR_line_MHz": 6.71}, "Zn2": {"Vzz_1e21_V_per_m2": 4.84, "asymmetry": 0.0, "isotope": "67Zn", "quadrupole_coupling_size_MHz": 14.3, "highest_NQR_line_MHz": 4.29}}}, "structure": {"cell": {"a": 4.419, "c": 17.015}, "sites": [["Ba", "2g", 0, 0, 0.3731], ["Ba", "2h", "1/3", "2/3", 0.1225], ["Ru", "1e", "2/3", "1/3", 0], ["Cu", "1f", "2/3", "1/3", 0.5], ["Zn", "1a", 0, 0, 0], ["Zn", "1d", "1/3", "2/3", 0.5]], "relaxed_in": "r²SCAN+rVV10", "starting_structure": "a calculated one from the Open Quantum Materials Database"}, "ground_state": {"method": "r²SCAN+rVV10", "program": "dft", "energy_above_hull_meV_per_atom": 74, "magnetic_order": "none"}, "notes_on_the_results": {"notes": ["By Löwdin's projections, Cu's d orbitals hold 9.78 electrons, and dxy + dx²−y² − (dxz + dyz)/2 − dz² is 0.00, with z along the axis of Vzz. These counts move charge from anions to cations, so they compare only between sites with like neighbours, and to about 0.03 electron. A positive imbalance makes Vzz more positive, but uneven p orbitals, which aren't counted, often outweigh it.", "At Ba1, Ba2, Ru, Zn1 and Zn2, a coarser mesh of k-points may change the gradient by up to a quarter, or by 0.04 × 10²¹ V/m² where it is small."]}, "run_times": {"this_property": ["r²SCAN+rVV10 single point with electric field gradients, 2 runs (8 atoms): 25 s (900 k-points) and 35 s (1,805 k-points) on 16 vCPUs (AMD EPYC).", "r²SCAN+rVV10 single point (8 atoms, 363 k-points): 60 s on 4 vCPUs (AMD EPYC).", "Together these used 20 vCPU-minutes."]}}